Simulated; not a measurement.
{"formula": "Rb2TlFeF6", "space_group": "P2_1/c", "property": "magnetic ordering temperature, exchange couplings and magnons", "method": {"name": "r²SCAN+U (U = 2.5 eV on Fe) fit to collinear orders' energies, with a classical Monte Carlo", "program": "The DFT code and UppASD 6.0.2", "known_error": "On oxides and fluorides with a U it was mostly too low, and came within a quarter of the measured ordering temperature for 7 of 9 in our first test but only 1 of 11 in a second, where it gave 0.1 to 2 times the measured one, and it was far too high for a ferromagnetic iodide."}, "notes": ["The couplings are from the energies of collinear orders, with the relaxed crystal held. 17 runs were made, in cells of up to 40 atoms. The k-meshes have 12 to 24 points.", "The Curie–Weiss temperature is much rougher than an ordering temperature, and can have the wrong sign where couplings compete.", "A coupling's neighbours are the number of such pairs that an atom of its first site has, on average.", "With the same couplings, quantum spins S would have mean-field and Curie–Weiss temperatures (S + 1)/S times as large as these classical ones.", "With a U the couplings and magnons may still be too strong. Classical spins order too low, which can hide that in the temperature.", "The values leave out spin–orbit coupling.", "The remaining notes are on the crystal's structure and ground state.", "In our tests on five chlorides and bromides, the gap in r²SCAN with a U was up to 1.5 eV too narrow. We have tested no fluoride, whose gap may be several eV too narrow.", "r²SCAN+U can choose the wrong magnetic order, or give one to a crystal that really has none."], "caution": "Some of these results are doubtful; see the notes after them.", "values": {"neel_temperature_K": 4.3, "mean_field_temperature_K": 7.4, "curie_weiss_temperature_K": -12, "model_keeps_the_order": true, "magnon_bandwidth_meV": 0.98, "mean_spins_with_what_they_induce_μB": {"Fe": 5.0}, "chief_couplings": [{"pair": "Fe–Fe", "distance_Å": 6.35, "neighbours": 2, "spins": "opposed", "J_meV": -0.11}, {"pair": "Fe–Fe", "distance_Å": 6.37, "neighbours": 4, "spins": "parallel", "J_meV": -0.1}, {"pair": "Fe–Fe", "distance_Å": 6.41, "neighbours": 4, "spins": "opposed", "J_meV": -0.1}, {"pair": "Fe–Fe", "distance_Å": 6.45, "neighbours": 2, "spins": "parallel", "J_meV": -0.08}, {"pair": "Fe–Fe", "distance_Å": 9.02, "neighbours": 2, "spins": "opposed", "J_meV": -0.31}, {"pair": "Fe–Fe", "distance_Å": 9.06, "neighbours": 2, "spins": "opposed", "J_meV": -0.61}]}, "structure": {"cell": {"a": 6.354, "b": 6.454, "c": 10.985, "beta": 124.83}, "sites": [["Rb", "4e", 0.2594, 0.0367, 0.7507], ["Tl", "2a", 0, 0, 0], ["Fe", "2d", 0.5, 0, 0.5], ["F", "4e", 0.218, 0.0274, 0.2918], ["F", "4e", 0.2885, 0.6745, 0.0344], ["F", "4e", 0.3771, 0.2451, 0.5458]], "relaxed_in": "r²SCAN+U (U = 2.5 eV on Fe)", "starting_structure": "a calculated one from the Alexandria database"}, "ground_state": {"method": "r²SCAN+U", "program": "dft", "energy_above_hull_meV_per_atom": 13, "magnetic_order": "antiferromagnetic"}, "notes_on_the_results": {"notes": ["They are fitted to E = −Σ J e·e over pairs of unit vectors, so a positive J favours parallel spins. There are 6 couplings, out to 9.1 Å, which take in those of longer bonds. The fit has no separate term for one bond within that reach, at 9.06 Å, so its coupling is either missing or taken in by others. The fit misses the energies by 0.00 meV per spin, where those energies span 2.5 meV per spin.", "All of one atom's couplings add up to: Fe +1.91 meV. In such a sum each counts as positive where it favours this order. In the model, parallel spins lie 2.5 meV per spin above this order, with the structure held.", "In the model this order is stable against every small turn, so no spiral, canting or other order lies lower.", "The order's stiffness depends on distant couplings, which stand in for all longer ones, so the Monte Carlo's figure is rough.", "The magnons are from linear spin-wave theory without anisotropy, and the lowest branch's long waves travel at up to 0.66 km/s. Another branch, with little or no gap, reaches 0.77 km/s, by the same theory in our own scripts. The second is taken as the magnons' speed. But the long waves depend too much on distant couplings for that to be given as a value."]}, "run_times": {"this_property": ["r²SCAN+U single point, 16 runs (spin-polarised): from 14 s (20 atoms, 24 k-points) to 31 s (40 atoms, 18 k-points) on 16 vCPUs, summing to 6.2 min.", "r²SCAN+U single point (20 atoms, 24 k-points, spin-polarised): 28 s on 4 vCPUs (Intel Xeon).", "UppASD, classical Heisenberg Monte Carlo temperature scan with the model's ground state and spin waves (4 spins and 32 couplings per cell, supercells of some thousands of spins): 23 s on 16 vCPUs (AMD EPYC).", "Together these used 1.8 vCPU-hours."]}}